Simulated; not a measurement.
{"formula": "Sb2S3", "space_group": "P-1", "property": "lattice thermal conductivity", "of": {"temperature_K": 300}, "method": {"name": "the phonons' Boltzmann equation with three-phonon, four-phonon and isotope scattering, and wave-like tunnelling between branches, on forces from r²SCAN+rVV10", "program": "The DFT code, phono3py 4.13 and FourPhonon 1.3, with our own scripts for the force constants", "known_error": "In our test of r²SCAN+rVV10 near 300 K on 14 crystals of layers or chains, and none of molecules, it was typically a factor of 1.4 from the measured value, and mostly too high."}, "notes": ["The conductivity is a mean over directions, for the perfect lattice as it is at 0 K, whether or not that survives to this temperature.", "The force constants were fitted to the forces in 142 randomly displaced supercells, with Born charges found by perturbation theory with r²SCAN.", "Across weak bonds the value is the least sure: in three layered crystals, other random supercells moved it by 11 to 24%, and the ratio of the best direction to the worst by up to 37%.", "The strongest bonds set the cubic forces' share, which says little of a loosely held atom.", "The carriers' medians are weighted by the heat that each mode carries, and that of the free path needn't be the product of the other two. These medians follow whichever modes still carry the heat, so more scattering can raise them.", "Branches are counted from the lowest at each wavevector.", "The phonons' mesh has 315 wavevectors, and a listed mode's share of the heat is that of all its equivalent wavevectors together. The modes nearest Γ also stand for the longer waves that the mesh misses, so their shares, and those of the lowest frequencies, depend on the mesh.", "Tunnelling between branches is in the conductivity, and is left out of the shares of the heat and of the medians.", "An element's sites are numbered in the order in which the structure lists them.", "Wavevectors q are in the reciprocal axes of the conventional cell.", "The values leave out spin–orbit coupling.", "The remaining notes are on the crystal's structure and ground state.", "The gap in r²SCAN+rVV10 is typically 20 to 30% too narrow, by our tests."], "caution": "The crystal's structure or ground state is in some doubt; see the notes after the results.", "values": {"conductivity_W_per_m_K": 0.75, "conductivity_by_axis_W_per_m_K": {"a": 0.88, "b": 0.89, "c": 0.52}, "principal_conductivities_W_per_m_K": [0.49, 0.88, 0.89], "isotopically_pure_conductivity_W_per_m_K": 0.76, "conductivity_in_100_nm_grains_W_per_m_K": 0.63, "conductivity_by_axis_within_one_100_nm_grain_W_per_m_K": {"a": 0.71, "b": 0.75, "c": 0.44}, "frequency_below_which_heat_is_carried_in_100_nm_grains_cm-1": {"50%": 26, "90%": 107}, "percent_of_heat_by_the_lowest_three_branches_in_100_nm_grains": 60, "lattice_thermal_diffusivity_mm2_per_s": 0.55, "isochoric_heat_capacity_MJ_per_m3_K": 1.37, "heat_carriers": {"median_free_path_nm": 16, "median_speed_km_per_s": 1.4, "median_lifetime_ps": 11, "percent_of_heat_capacity_that_carries_half_the_heat": 1.0}, "frequency_below_which_heat_is_carried_cm-1": {"50%": 23, "90%": 97}, "percent_of_heat_by_frequency_cm-1": {"0 to 20": 41, "20 to 40": 37, "40 to 60": 7, "60 to 80": 2, "80 to 100": 4, "100 to 120": 3, "120 to 140": 2, "over 140": 5}, "percent_of_heat_by_branch": {"1": 22, "2": 23, "3": 23, "4": 6, "5": 4, "6": 2, "7 to 60": 21}, "modes_that_carry_the_most_heat": [{"branch": 3, "at": "q = (1/9, 0, 0)", "equivalent_wavevectors": 2, "frequency_cm-1": 17, "speed_km_per_s": 2.9, "lifetime_ps": 43, "percent_of_heat": 4.9}, {"branch": 3, "at": "q = (0, 1/7, 0)", "equivalent_wavevectors": 2, "frequency_cm-1": 14, "speed_km_per_s": 2.4, "lifetime_ps": 40, "percent_of_heat": 2.9}, {"branch": 2, "at": "q = (1/9, 0, 0)", "equivalent_wavevectors": 2, "frequency_cm-1": 10, "speed_km_per_s": 1.8, "lifetime_ps": 41, "percent_of_heat": 1.8}, {"branch": 2, "at": "q = (0, 1/7, 0)", "equivalent_wavevectors": 2, "frequency_cm-1": 9, "speed_km_per_s": 1.8, "lifetime_ps": 42, "percent_of_heat": 1.6}, {"branch": 3, "at": "q = (1/9, 0, −1/5)", "equivalent_wavevectors": 2, "frequency_cm-1": 20, "speed_km_per_s": 2.6, "lifetime_ps": 18, "percent_of_heat": 1.6}, {"branch": 3, "at": "q = (0, 0, 1/5)", "equivalent_wavevectors": 2, "frequency_cm-1": 16, "speed_km_per_s": 2.2, "lifetime_ps": 18, "percent_of_heat": 1.3}, {"branch": 1, "at": "q = (0, 1/7, 0)", "equivalent_wavevectors": 2, "frequency_cm-1": 8, "speed_km_per_s": 1.4, "lifetime_ps": 53, "percent_of_heat": 1.3}, {"branch": 2, "at": "q = (0, 1/7, −1/5)", "equivalent_wavevectors": 2, "frequency_cm-1": 12, "speed_km_per_s": 1.7, "lifetime_ps": 32, "percent_of_heat": 1.2}], "heat_capacity_weighted_anharmonic_linewidth_percent_of_frequency": 2.1, "cubic_forces_at_classical_thermal_displacements_percent_of_harmonic": 18, "four_phonon_percent_of_heat_carrying_phonons_scattering": 12, "tunnelling_percent_of_conductivity": 16}, "measured": ["Measured on Sb2S3 (Pnma): thermal conductivity 1.3 W/(m K) (300 K)."], "structure": {"cell": {"a": 6.211, "b": 8.804, "c": 10.501, "alpha": 100.19, "beta": 97.85, "gamma": 89.09}, "sites": [["Sb", "2i", 0.0624, 0.1378, 0.1507], ["Sb", "2i", 0.1632, 0.8184, 0.3454], ["Sb", "2i", 0.42, 0.6965, 0.6632], ["Sb", "2i", 0.3882, 0.3664, 0.8343], ["S", "2i", 0.0593, 0.0904, 0.3766], ["S", "2i", 0.0383, 0.27, 0.8752], ["S", "2i", 0.2321, 0.394, 0.2366], ["S", "2i", 0.2777, 0.4308, 0.6141], ["S", "2i", 0.3106, 0.7678, 0.8841], ["S", "2i", 0.4879, 0.892, 0.2608]], "relaxed_in": "r²SCAN+rVV10", "starting_structure": "a guess, made by putting other elements into another crystal's structure, and relaxing or resizing it with learned potentials"}, "ground_state": {"method": "r²SCAN+rVV10", "program": "dft", "energy_above_hull_meV_per_atom": 39, "magnetic_order": "none"}, "notes_on_the_results": {"notes": ["The direction of the lowest principal value lies 6° from the normal to a and b.", "The conductivity would be 12% higher without four-phonon scattering, and 1% lower in the relaxation-time approximation.", "Our own correction for the longest sound waves, which phono3py's mesh samples poorly, gives 12% of the conductivity.", "The grains' walls are taken to scatter every phonon. The conductivity in grains includes 0.12 W/(m K) of tunnelling, which was calculated again with the walls' scattering added to the modes' widths. The values by axis within one grain include tunnelling.", "Tunnelling isn't calculated again for the mean values without four-phonon scattering and with one isotope of each element, but is held at 0.12 W/(m K).", "By the fitted force constants, the lowest optical mode at Γ is 23 cm⁻¹, moving the atoms mostly along a, with 72% of its kinetic energy on Sb (23% on Sb2 and 20% on Sb4) and 28% on S; and the lowest mode of the waves that double the cell, at q = (0, 0, 1/2), is 14 cm⁻¹, with 74% of its kinetic energy on Sb (20% on Sb4 and 19% on Sb3) and 26% on S. Under 40 cm⁻¹ the fit can be off by tens of cm⁻¹, and can hide a weak instability. A mode can be low because its atoms are heavy, so these shares needn't show which atom is held most loosely.", "A separate calculation of its harmonic spectrum, by frozen waves, found no imaginary mode at its own wavevectors.", "The remaining notes are on the crystal's structure and ground state.", "The crystal lies 39 meV per atom above another structure of this formula, one from the Materials Project in space group Pnma, whose strongest bonds, judged by their lengths, form chains."]}, "run_times": {"this_property": ["Drawing of randomly displaced supercells: 3 s on 4 vCPUs (AMD EPYC).", "r²SCAN+rVV10 single point, 146 runs: from 9 s (60 atoms, 4 k-points) to 43 s (100 atoms, 2×2×2 k-mesh) on 16 vCPUs (AMD EPYC), summing to 51 min.", "r²SCAN DFPT permittivity and Born charges with their ground state (20 atoms, 36 k-points, further k-points of its own for the field's response): 57 s on 16 vCPUs (AMD EPYC).", "phono3py and FourPhonon, phonon Boltzmann transport with three-phonon scattering and randomly sampled four-phonon processes, after a fit of force constants to given forces (20 atoms, 315 three-phonon q-points): 14 min on 16 vCPUs (AMD EPYC).", "Together these used 18 vCPU-hours."]}}